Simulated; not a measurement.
{"formula": "TaB2", "space_group": "P6/mmm", "property": "sound speeds, the Debye temperature, and rough estimates of the thermal conductivity", "method": {"name": "Christoffel's equation for sound, starting from the crystal as relaxed in RPBE", "program": "dft", "run_in": "RPBE", "by_quantity": ["Debye temperature, longitudinal speed of sound, transverse speed of sound: RPBE, from the elastic constants"], "in_general": "The elastic constants, from strained cells in the ground state's own method, give the speeds and the Debye temperature. Cahill's model gives the conductivity of a glass, and Slack's formula a rough one for the crystal, with no scattering calculated and the anharmonicity guessed from Poisson's ratio. In our test on 51 measured crystals, with r²SCAN's elastic constants, Slack's was typically off by a factor of 2.6, either way. The ground state's own program gives the stresses. Our own scripts fit the elastic constants to them, and apply the published formulas."}, "structure": {"cell": {"a": 3.115, "c": 3.34}, "sites": [["Ta", "1a", 0, 0, 0], ["B", "2d", "1/3", "2/3", 0.5]], "relaxed_in": "RPBE", "starting_structure": "a measured one from the Crystallography Open Database"}, "values": {"longitudinal_sound_speed_of_a_polycrystal_in_km/s": 6.74, "shear_sound_speed_of_a_polycrystal_in_km/s": 3.96, "Debye_mean_of_the_sound_speeds_in_km/s": 4.37, "highest_sound_speed_in_any_direction_in_km/s": 6.94, "lowest_sound_speed_in_any_direction_in_km/s": 3.49, "acoustic_impedance_of_a_polycrystal_in_MRayl": 80.7, "Debye_temperature_from_the_elastic_constants_in_K": 618, "least_lattice_thermal_conductivity_at_300_K_by_Cahill's_model_in_W/(m_K)": 1.44, "lattice_thermal_conductivity_at_300_K_by_Slack's_formula_in_W/(m_K)": null}, "notes_on_the_results": {"notes": ["Sound, from the elastic constants by the DFT code's RPBE: in a polycrystal 6.74 km/s lengthwise and 3.96 in shear, from a bulk modulus of 294 GPa, a shear modulus of 188 GPa and a density of 11.99 g/cm³. Its acoustic impedance is 80.7 MRayl.", "The three waves' speeds in km/s are 6.93, 4.26 and 4.06 along a; 5.95, 4.06 and 4.06 along c. Over all directions they range from 3.49 to 6.94.", "Debye temperature: 618 K, from a mean speed of 4.37 km/s, which is over the single crystal's directions and weights the slowest waves most.", "Cahill's model gives 1.44 W/(m K) at 300 K for the conductivity that its lattice would have as a glass, which is roughly the least that it could have.", "In RPBE it is a metal, whose electrons carry and scatter heat, so Slack's estimate is left out."]}, "run_times": {"this_calculation": ["RPBE relaxation in a fixed cell for the elastic constants, 2 runs (3 atoms, 12,672 k-points, 1 step): 4 to 11 s each on 4 vCPUs (Intel Xeon).", "RPBE relaxation in a fixed cell for the elastic constants, 2 runs (3 atoms, 12,672 k-points, 3 steps): 12 s each on 16 vCPUs.", "Together these used 7.4 vCPU-minutes."]}}